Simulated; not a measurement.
{"series": "Guests put into the same voids of amorphous Ti₃₈B₂₅N₃₇, in which only the guest changes", "guest": "Si", "host": "amorphous Ti₃₈B₂₅N₃₇", "what": "One extra Si atom, put in turn into each cell's roomiest void and the roomiest that lies 4.5 Å or more from that, and the lowest way that was found out of the place in which it comes to rest. That can be the site of a host atom, which it has pushed away. These are single hops, often uphill or with neighbours moving too, and not a path across the film.", "method": "Plane-wave PAW DFT in our DFT code, in neutral cells at the host's own lattice, with a Gaussian smearing of 0.1 eV and no vibrational terms. r²SCAN relaxed the atoms to about 0.025 eV/Å, and ran climbing-image elastic bands to 0.06, at the one k-point (¼, ¼, ¼) and without the program's default test that a top has only one unstable direction. Its energies are single points with a search for lower electronic states, on a shifted 2×2×2 mesh, with a smooth cutoff centred on 510 eV, and are extrapolated to no smearing. PBEsol and RPBE have the same structures, scaled to the host's volume in that functional, with no relaxation or search of their own, so a very low barrier can come out negative. They start from r²SCAN's state, or for a foreign guest from V to Ni afresh, with a moment on it.", "search": "The learned potential PET-MAD-S 1.6 let the guest fall, up to six times, to any lower state that it found within 2 Å or behind a barrier under 0.3 eV. It then pulled it in up to 16 directions until it rested in a well 2 Å or more away, and relaxed up to six of those paths. r²SCAN ran up to four of the lowest. From r²SCAN's start, another learned potential then made bands to up to 32 points around the guest, and r²SCAN ran up to three of the lowest. Where r²SCAN met a lower start, both searches proposed again from there, for up to six rounds in all. r²SCAN's lowest band from the last start that moves the guest 1.8 Å or more is given, with any that ends in a well preferred.", "definitions": "The solution energy is the cell's with the guest, less the host's and that of an atom of the guest's element. Where the host relaxed to a lower state once the guest was taken out, that state is the reference (host_settled_by_eV). The barrier is the path's top over its start, and the top over the element is the sum of those two. Any settling of the glass along the path counts in its top and end. An element's reference is its crystal, relaxed in each functional: diamond-type Si. A rate is (kT/h) exp(−barrier/kT), with that prefactor assumed, for a guest that is already at the start. It ignores the hop back, and so is no rate of diffusion. Neighbours lie within 0.45 Å of the sum of the two covalent radii. Charges and volumes are Bader's, and are null where the program warned of unstable basins at or beside the guest, and for Be, whose charges proved erratic. Moments are Hirshfeld's, and in a host that is otherwise no magnet a small one on the cell alone may be an artefact. atoms_near lists those within 3.6 Å of the guest, by their x, y and z from it in Å. band is at the one k-point, and gives each image's distance of the guest from its start in Å, and its energy in eV. Of the other bands, an unfinished one was usually stopped as too high, so its top is no saddle, and one to no well ends under 0.05 eV below its top. band's_warnings are the program's own codes. estimated_change_at_a_relaxed_volume_eV comes from the pressures and the bulk modulus, and isn't included in any value.", "lab_check": "This missed its check. It rests on three loose measurements of Cu's activation energy, with a mark of 25% on average. The last probably includes the energy of solution, and our mean top over the element is 58% under it. We found no value that we could use for amorphous Ta–N, Ta–Si–N, Ti–Si–N, W–N or a carbide. In 32 scored cases in metallic glasses the same barrier was on average 53% off, and too low in all. So these single hops' barriers and rates shouldn't be taken for those of long-range diffusion. No solution energy was checked.", "known_errors": "Sites differ, so in nitrides and carbides a case's mean solution energy has a standard error of about 0.24 eV (34% of its typical size), and its mean barrier one of 0.23 eV (18%). In other hosts those are 0.16 eV (26%) and 0.18 eV (16%). A missed path leaves a barrier too high, and a missed site leaves a solution energy too high and usually its barrier too low. A settling of the glass that no run exposed counts as binding, and leaves a solution energy too low. The later rounds of the search lowered the first round's top by over 0.1 eV in 161 of 791 voids. In 5% of hops the motion across the top is chiefly the host's, so the barrier of the guest's own step may differ. In 15 cases, a search twice as hard from another seed moved 90 solution energies by a mean of 0.24 eV (31% of their mean size): 22 down and 14 up by over 0.1 eV, and at worst by 2.0. It moved 88 barriers by a mean of 0.29 eV (22% of their mean size): 22 down and 24 up by over 0.1 eV, and at worst by 2.5. It moved those 15 cases' mean barriers by a mean of 0.16 eV (12% of their mean size). Going from the one k-point to the mesh moved 1309 barriers of voids and vacancies by a mean of 0.05 eV (5% of their mean size), and a 3×3×3 mesh then moved 16 voids' barriers by a mean of 0.02 eV (1% of their mean size). VASP's r²SCAN, on the same structures, differed from 23 barriers by a mean of 0.005 eV (0.5% of their mean size). The test of a top's order left 13 voids' barriers unchanged, 12 of them in metallic glasses. Three more, in trial cells of nitrides, gave no comparison, as the repeat found a lower start. No larger cell was tried.", "the_host": {"cells": "3 periodic cells with no surface, chosen from four or five for a low energy and no strong Bragg peak, though so small a cell can be partly ordered or demixed. Learned potentials quenched them from the melt (NEP89, under 1 GPa, at about 7 and 8 K/ps; PET-MAD-S 1.6 at about 300 K/ps), with springs to keep hot anions from pairing. The learned PET-MAD-S 1.6 annealed each briefly and kept whichever of 400 or more local disturbances, swaps of unlike atoms among them, lowered it, and r²SCAN relaxed it to about zero stress. Such a glass can still settle further, and a deposited film can be more porous, less pure or crystalline.", "atoms_in_a_cell": {"B": 30, "N": 45, "Ti": 45}, "in_r²SCAN_without_spin": {"density_g_cm3": 4.27, "one_cell's_rough_bulk_modulus_GPa": 180, "states_at_the_Fermi_level_per_eV_and_atom": 0.31, "mean_Bader_charges_e": {"B": 0.27, "N": -1.88, "Ti": 1.7}}}, "over_the_voids": {"solution_energy_eV": {"count": 6, "r²SCAN's_range": [-0.02, 1.64], "r²SCAN's_standard_error": 0.24, "methods'_agreement_beyond_0.05_eV": {"on_each_member's_sign": {"agree": 5, "disagree": 1}, "on_each_pair's_order": {"agree": 14, "disagree": 0, "too_close_to_tell": 1}}}, "barrier_eV": {"count": 6, "r²SCAN's_range": [3.45], "r²SCAN's_standard_error": 0.46, "methods'_agreement_beyond_0.05_eV": {"on_each_member's_sign": {"agree": 6, "disagree": 0}, "on_each_pair's_order": {"agree": 14, "disagree": 0, "too_close_to_tell": 1}}}, "top_over_the_element_eV": {"count": 6, "r²SCAN's_range": [3.42], "r²SCAN's_standard_error": 0.31, "methods'_agreement_beyond_0.05_eV": {"on_each_member's_sign": {"agree": 6, "disagree": 0}, "on_each_pair's_order": {"agree": 13, "disagree": 1, "too_close_to_tell": 1}}}}, "voids": [{"cell": 1, "took_the_site_of_a_host_atom": "Ti", "solution_energy_eV": {"r²SCAN": -0.02, "PBEsol": -0.4, "RPBE": 0.16}, "barrier_eV": {"r²SCAN": 3.45, "PBEsol": 3.39, "RPBE": 3.19}, "top_over_the_element_eV": {"r²SCAN": 3.42, "PBEsol": 2.99, "RPBE": 3.35}, "end_over_start_eV": {"r²SCAN": 3.29, "PBEsol": 3.32, "RPBE": 3.06}, "log10_of_the_hop's_rate_per_s": {"100 °C": {"r²SCAN": -33.6, "PBEsol": -32.9, "RPBE": -30.2, "spread": 3.4}, "400 °C": {"r²SCAN": -12.6, "PBEsol": -12.2, "RPBE": -10.7, "spread": 1.9}}, "in_r²SCAN": {"start's_distance_from_the_void_Å": 3.4, "at_the_start": {"neighbours": {"B": {"count": 2, "shortest_Å": 2.02, "mean_Å": 2.04}, "N": {"count": 2, "shortest_Å": 1.73, "mean_Å": 1.75}, "Ti": {"count": 5, "shortest_Å": 2.65, "mean_Å": 2.97}}, "charge_e": 2.51, "volume_Å³": 5.6, "moment_μB": 0.0}, "host_atoms_displaced_over_1_Å_at_the_start": {"B": 2, "Ti": 1}, "rise_in_the_cell's_pressure_on_insertion_GPa": 0.55, "estimated_change_at_a_relaxed_volume_eV": {"solution_energy": -0.01, "barrier": -0.07}, "at_the_top": {"neighbours": {"N": {"count": 2, "shortest_Å": 1.74, "mean_Å": 1.75}, "Ti": {"count": 5, "shortest_Å": 2.47, "mean_Å": 2.7}}, "charge_e": 1.43, "volume_Å³": 11.4, "moment_μB": 0.0}, "moving_most_across_the_top": "the guest", "at_the_end": {"neighbours": {"B": {"count": 1, "shortest_Å": 2.32, "mean_Å": 2.32}, "N": {"count": 2, "shortest_Å": 1.76, "mean_Å": 1.77}, "Ti": {"count": 6, "shortest_Å": 2.53, "mean_Å": 2.8}}, "charge_e": 1.25, "volume_Å³": 12.0, "moment_μB": 0.0}, "jump_Å": 3.3, "neighbours_left_behind": 6, "other_atoms_that_moved_over_1_Å": [], "band": [[0.0, 0.0], [0.2, 0.32], [1.2, 1.53], [1.8, 1.79], [2.1, 2.13], [3.0, 3.55], [3.3, 3.45]], "other_bands'_tops_eV": ["3.70", "4.77", "3.70 (unfinished)", "3.76 (unfinished)"], "moved_with_spin": false, "rise_in_the_cell's_pressure_from_start_to_top_GPa": 1.34}}, {"cell": 1, "barrier_eV": {"PBEsol": 0.3, "RPBE": 0.27}, "end_over_start_eV": {"PBEsol": 0.16, "RPBE": 0.11}, "log10_of_the_hop's_rate_per_s": {"100 °C": {"r²SCAN": 7.7, "PBEsol": 8.8, "RPBE": 9.3, "spread": 1.6}, "400 °C": {"r²SCAN": 10.3, "PBEsol": 10.9, "RPBE": 11.1, "spread": 0.8}}, "in_r²SCAN": {"start's_distance_from_the_void_Å": 1.8, "at_the_start": {"neighbours": {"B": {"count": 1, "shortest_Å": 2.22, "mean_Å": 2.22}, "N": {"count": 2, "shortest_Å": 1.74, "mean_Å": 1.77}, "Ti": {"count": 3, "shortest_Å": 2.53, "mean_Å": 2.71}}, "charge_e": 1.13, "volume_Å³": 13.8, "moment_μB": 0.0}, "host_atoms_displaced_over_1_Å_at_the_start": {}, "rise_in_the_cell's_pressure_on_insertion_GPa": 0.37, "estimated_change_at_a_relaxed_volume_eV": {"solution_energy": 0.0, "barrier": 0.0}, "at_the_top": {"neighbours": {"B": {"count": 1, "shortest_Å": 2.13, "mean_Å": 2.13}, "N": {"count": 2, "shortest_Å": 1.76, "mean_Å": 2.02}, "Ti": {"count": 5, "shortest_Å": 2.45, "mean_Å": 2.78}}, "charge_e": 1.0, "volume_Å³": 12.7, "moment_μB": 0.0, "atoms_near": "N 0.76 -0.06 1.59; B 0.89 -0.35 -1.90; N -1.67 -1.46 0.48; B 1.85 0.95 -1.21; Ti -0.46 1.89 -1.50; Ti -1.06 -1.71 -1.51; Ti -0.24 1.70 2.07; B 1.18 -2.06 -1.34; N 2.07 -2.17 -0.19; Ti -0.78 -1.47 2.63; B -0.46 -0.21 -3.09; Ti 2.56 1.18 1.37; Ti 2.14 -1.63 1.67; N -1.20 2.94 0.58; B -2.85 -1.25 1.31; N -1.91 0.77 2.69; B -2.42 2.45 -0.01; N 1.42 2.81 1.55"}, "moving_most_across_the_top": "the guest", "at_the_end": {"neighbours": {"B": {"count": 2, "shortest_Å": 2.1, "mean_Å": 2.13}, "N": {"count": 1, "shortest_Å": 1.83, "mean_Å": 1.83}, "Ti": {"count": 5, "shortest_Å": 2.5, "mean_Å": 2.72}}, "charge_e": 0.88, "volume_Å³": 13.4, "moment_μB": 0.0}, "jump_Å": 2.08, "neighbours_left_behind": 3, "other_atoms_that_moved_over_1_Å": [], "band": [[0.0, 0.0], [0.3, 0.32], [0.7, 0.29], [1.2, 0.31], [1.4, 0.11], [1.4, 0.18], [1.7, 0.4], [2.0, 0.29], [2.1, 0.29]], "other_bands'_tops_eV": ["0.88", "1.11", "1.11 (unfinished)", "1.41 (unfinished)"], "moved_with_spin": false, "rise_in_the_cell's_pressure_from_start_to_top_GPa": -0.01}}, {"cell": 2, "solution_energy_eV": {"PBEsol": 0.8, "RPBE": 1.3}, "barrier_eV": {"PBEsol": 0.94, "RPBE": 1.05}, "top_over_the_element_eV": {"PBEsol": 1.74, "RPBE": 2.36}, "end_over_start_eV": {"PBEsol": 0.13, "RPBE": 0.06}, "log10_of_the_hop's_rate_per_s": {"100 °C": {"r²SCAN": -2.0, "PBEsol": 0.2, "RPBE": -1.3, "spread": 2.2}, "400 °C": {"r²SCAN": 4.9, "PBEsol": 6.1, "RPBE": 5.3, "spread": 1.2}}, "in_r²SCAN": {"start's_distance_from_the_void_Å": 0.4, "at_the_start": {"neighbours": {"N": {"count": 1, "shortest_Å": 1.79, "mean_Å": 1.79}, "Ti": {"count": 6, "shortest_Å": 2.5, "mean_Å": 2.65}}, "charge_e": 0.09, "volume_Å³": 15.6, "moment_μB": 0.0, "atoms_near": "N 1.34 0.33 1.15; Ti -0.97 -2.19 0.72; Ti 0.34 2.08 1.43; Ti 1.40 -1.50 -1.59; N -1.48 0.56 -2.08; Ti 2.45 1.00 -0.40; Ti -0.78 2.27 -1.23; B -1.79 -0.27 2.06; N -2.53 -0.65 0.82; N -1.14 1.02 2.32; N 1.04 2.60 -0.37; Ti 0.40 -0.43 2.81; N 0.74 -3.02 -0.30; N 2.11 0.21 -2.32; B -1.33 -0.71 -2.81; Ti 2.15 -2.23 0.92; N -0.05 -1.43 -3.00; Ti -3.04 -0.85 -1.22; N 3.23 -0.99 -0.31; Ti -3.16 1.25 0.57; Ti 0.50 0.61 -3.51"}, "host_atoms_displaced_over_1_Å_at_the_start": {}, "rise_in_the_cell's_pressure_on_insertion_GPa": 1.15, "estimated_change_at_a_relaxed_volume_eV": {"solution_energy": -0.03, "barrier": -0.03}, "at_the_top": {"neighbours": {"N": {"count": 1, "shortest_Å": 1.7, "mean_Å": 1.7}, "Ti": {"count": 8, "shortest_Å": 2.29, "mean_Å": 2.75}}, "charge_e": 0.23, "volume_Å³": 15.0, "moment_μB": 0.0, "cell's_moment_μB": 0.4, "atoms_near": "N 0.82 1.46 0.33; Ti -1.72 -1.36 -0.69; B -2.25 0.70 0.63; Ti 1.44 -1.87 -0.66; B -1.78 -0.53 1.75; Ti 0.18 1.18 2.29; Ti 2.56 0.54 0.80; N 2.50 -0.07 -1.31; Ti -0.08 -2.26 1.75; N -1.77 2.04 0.98; B 1.53 -0.83 2.33; Ti 0.73 -0.53 -2.79; N -0.17 -2.26 -1.87; Ti 1.78 1.97 -1.51; Ti -0.32 3.07 0.21; N -3.14 0.32 -0.50; B 2.22 -2.08 1.49; N -1.30 -0.05 3.17; N -1.59 -3.07 0.51; B -2.43 -2.18 1.34"}, "moving_most_across_the_top": "the guest", "at_the_end": {"neighbours": {"B": {"count": 3, "shortest_Å": 2.01, "mean_Å": 2.18}, "N": {"count": 1, "shortest_Å": 1.75, "mean_Å": 1.75}, "Ti": {"count": 6, "shortest_Å": 2.48, "mean_Å": 2.66}}, "charge_e": 0.86, "volume_Å³": 10.6, "moment_μB": 0.0}, "jump_Å": 2.39, "neighbours_left_behind": 3, "other_atoms_that_moved_over_1_Å": ["Ti 1.9", "Ti 1.3"], "band": [[0.0, 0.0], [0.0, 0.23], [0.1, 0.26], [0.6, 0.54], [1.2, 0.77], [1.8, 1.01], [2.2, 0.85], [2.3, 0.9], [2.3, 0.25], [2.3, 0.24], [2.4, 0.11]], "other_bands'_tops_eV": ["1.01", "1.01", "1.76 (unfinished)", "1.94 (unfinished)"], "moved_with_spin": false, "rise_in_the_cell's_pressure_from_start_to_top_GPa": 0.5}}, {"cell": 2, "doubts": ["Some of these results are doubtful; see the notes after them."], "solution_energy_eV": {"r²SCAN": 1.17, "PBEsol": 0.63, "RPBE": 1.09}, "barrier_eV": {"r²SCAN": 1.41, "PBEsol": 1.16, "RPBE": 1.38}, "top_over_the_element_eV": {"r²SCAN": 2.57, "PBEsol": 1.79, "RPBE": 2.47}, "end_over_start_eV": {"r²SCAN": 1.3, "PBEsol": 1.13}, "log10_of_the_hop's_rate_per_s": {"100 °C": {"r²SCAN": -6.1, "PBEsol": -2.8, "RPBE": -5.7, "spread": 3.3}, "400 °C": {"r²SCAN": 2.6, "PBEsol": 4.5, "RPBE": 2.8, "spread": 1.9}}, "in_r²SCAN": {"start's_distance_from_the_void_Å": 1.0, "at_the_start": {"neighbours": {"B": {"count": 2, "shortest_Å": 1.99, "mean_Å": 2.07}, "N": {"count": 2, "shortest_Å": 1.77, "mean_Å": 1.79}, "Ti": {"count": 5, "shortest_Å": 2.5, "mean_Å": 2.69}}, "charge_e": 2.17, "volume_Å³": 6.3, "moment_μB": 0.0}, "host_atoms_displaced_over_1_Å_at_the_start": {}, "rise_in_the_cell's_pressure_on_insertion_GPa": 1.63, "estimated_change_at_a_relaxed_volume_eV": {"solution_energy": -0.06, "barrier": 0.04}, "at_the_top": {"neighbours": {"B": {"count": 1, "shortest_Å": 2.09, "mean_Å": 2.09}, "N": {"count": 1, "shortest_Å": 1.74, "mean_Å": 1.74}, "Ti": {"count": 6, "shortest_Å": 2.55, "mean_Å": 2.68}}, "charge_e": 0.81, "volume_Å³": 12.8, "moment_μB": 0.0, "atoms_near": "N 0.01 -0.35 -1.71; B -1.75 -0.59 0.97; Ti 0.19 1.80 -1.79; Ti -0.08 0.07 2.55; Ti -2.22 -0.42 -1.25; N 0.16 1.89 1.79; Ti 1.97 1.69 0.35; B -0.18 -2.29 1.26; Ti -0.21 -2.32 -1.43; N 0.84 -1.81 2.27; N 2.20 1.31 -1.66; Ti 2.65 -0.63 -1.43; B -2.32 1.74 -1.31; Ti 2.09 -2.48 0.65; N 0.72 3.21 -0.43; B 3.20 -0.01 0.94; B -2.17 -0.15 2.67; B 0.55 3.28 1.07"}, "moving_most_across_the_top": "the guest", "at_the_end": {"neighbours": {"B": {"count": 2, "shortest_Å": 2.13, "mean_Å": 2.21}, "N": {"count": 1, "shortest_Å": 1.74, "mean_Å": 1.74}, "Ti": {"count": 7, "shortest_Å": 2.5, "mean_Å": 2.79}}, "charge_e": 0.81, "volume_Å³": 12.7, "moment_μB": 0.0, "cell's_moment_μB": 0.4}, "jump_Å": 2.45, "neighbours_left_behind": 5, "other_atoms_that_moved_over_1_Å": ["Ti 1.7"], "band": [[0.0, 0.0], [0.1, 0.54], [0.2, 0.62], [0.4, 0.58], [0.5, 0.56], [1.3, -0.2], [1.8, -0.38], [1.6, 0.32], [1.8, 0.98], [2.2, 1.41], [2.5, 1.33]], "band's_warnings": ["neb_end_point"], "other_bands'_tops_eV": ["1.50", "1.50", "1.61 (unfinished)", "1.84 (unfinished)", "1.94 (unfinished)"], "moved_with_spin": false, "rise_in_the_cell's_pressure_from_start_to_top_GPa": -0.66}, "notes_on_the_results": {"doubts": ["Between its ends the band dips 0.4 eV below both, so the barrier isn't that of leaving the lowest state on the way."]}}, {"cell": 3, "solution_energy_eV": {"r²SCAN": 0.52, "PBEsol": 0.13, "RPBE": 0.67}, "barrier_eV": {"r²SCAN": 2.68, "PBEsol": 2.18, "RPBE": 2.45}, "top_over_the_element_eV": {"r²SCAN": 3.2, "PBEsol": 2.31, "RPBE": 3.11}, "end_over_start_eV": {"r²SCAN": 1.25, "PBEsol": 0.96, "RPBE": 1.09}, "log10_of_the_hop's_rate_per_s": {"100 °C": {"r²SCAN": -23.3, "PBEsol": -16.6, "RPBE": -20.1, "spread": 6.7}, "400 °C": {"r²SCAN": -6.9, "PBEsol": -3.2, "RPBE": -5.2, "spread": 3.7}}, "in_r²SCAN": {"start's_distance_from_the_void_Å": 1.4, "at_the_start": {"neighbours": {"B": {"count": 1, "shortest_Å": 2.1, "mean_Å": 2.1}, "N": {"count": 4, "shortest_Å": 1.75, "mean_Å": 1.77}, "Ti": {"count": 5, "shortest_Å": 2.45, "mean_Å": 2.79}}, "charge_e": 2.97, "volume_Å³": 3.7, "moment_μB": 0.0, "cell's_moment_μB": 0.7, "atoms_near": "N -0.22 -1.74 0.04; N 1.50 0.66 -0.66; N -0.78 1.58 -0.17; N 0.44 0.08 1.74; B -1.31 0.81 -1.43; Ti 1.10 1.93 1.05; Ti -0.82 -1.51 -1.89; B 0.87 -2.64 -0.37; B -0.56 -0.10 2.76; Ti 0.43 -2.09 1.98; Ti 1.17 0.55 -2.69; Ti 3.05 -0.16 0.11; N 1.06 -1.43 -2.71; B -1.82 -1.33 2.49; Ti -2.64 2.12 0.45; Ti -0.19 3.01 -1.69; Ti -3.38 -0.34 -1.12; Ti -1.95 -2.92 0.68; N -3.47 0.27 0.86"}, "host_atoms_displaced_over_1_Å_at_the_start": {}, "rise_in_the_cell's_pressure_on_insertion_GPa": 1.37, "estimated_change_at_a_relaxed_volume_eV": {"solution_energy": -0.04, "barrier": 0.04}, "at_the_top": {"neighbours": {"B": {"count": 3, "shortest_Å": 2.08, "mean_Å": 2.16}, "N": {"count": 3, "shortest_Å": 1.78, "mean_Å": 1.93}, "Ti": {"count": 5, "shortest_Å": 2.37, "mean_Å": 2.7}}, "charge_e": 2.0, "volume_Å³": 7.1, "moment_μB": 0.0, "cell's_moment_μB": 0.1, "atoms_near": "N -0.16 1.74 0.32; N -0.71 -0.20 -1.63; B -1.07 -1.72 0.45; B -0.48 -1.68 -1.22; N -1.94 -0.60 0.90; B 2.22 -0.38 -0.26; Ti 1.24 0.94 1.79; Ti -0.61 1.82 -1.76; N 2.27 -0.78 1.13; Ti 1.02 -2.51 0.67; Ti -2.68 -0.37 -0.87; Ti 1.03 -0.35 -2.68; Ti -1.18 -0.96 2.79; N -0.87 1.12 2.90; N 2.45 2.08 0.61; Ti -1.12 2.76 1.83; B -1.06 -3.05 1.50; N 1.07 2.81 -1.94"}, "moving_most_across_the_top": "the guest", "at_the_end": {"neighbours": {"B": {"count": 3, "shortest_Å": 1.92, "mean_Å": 2.11}, "N": {"count": 3, "shortest_Å": 1.74, "mean_Å": 1.84}, "Ti": {"count": 4, "shortest_Å": 2.55, "mean_Å": 2.61}}, "charge_e": 2.48, "volume_Å³": 5.1, "moment_μB": 0.0, "cell's_moment_μB": 0.4}, "jump_Å": 2.82, "neighbours_left_behind": 7, "other_atoms_that_moved_over_1_Å": ["Ti 1.5", "Ti 1.1"], "band": [[0.0, 0.0], [0.0, 0.03], [0.0, 0.26], [0.1, 0.24], [0.5, 1.25], [1.2, 2.25], [1.7, 2.25], [1.8, 2.17], [2.3, 2.68], [2.8, 1.66], [2.8, 1.29]], "other_bands'_tops_eV": ["2.94", "3.12 (unfinished)", "3.29 (unfinished)", "4.04 (unfinished)", "4.18 (unfinished)"], "moved_with_spin": false, "rise_in_the_cell's_pressure_from_start_to_top_GPa": -1.4}}, {"cell": 3, "took_the_site_of_a_host_atom": "B", "solution_energy_eV": {"r²SCAN": 1.64, "PBEsol": 1.2, "RPBE": 1.59}, "barrier_eV": {"r²SCAN": 1.37, "PBEsol": 1.37, "RPBE": 1.4}, "top_over_the_element_eV": {"r²SCAN": 3.01, "PBEsol": 2.57, "RPBE": 2.99}, "end_over_start_eV": {"r²SCAN": 0.53, "PBEsol": 0.64, "RPBE": 0.5}, "log10_of_the_hop's_rate_per_s": {"100 °C": {"r²SCAN": -5.7, "PBEsol": -5.5, "RPBE": -6.0, "spread": 0.5}, "400 °C": {"r²SCAN": 2.9, "PBEsol": 2.9, "RPBE": 2.7, "spread": 0.2}}, "in_r²SCAN": {"start's_distance_from_the_void_Å": 1.4, "at_the_start": {"neighbours": {"B": {"count": 1, "shortest_Å": 2.04, "mean_Å": 2.04}, "N": {"count": 3, "shortest_Å": 1.71, "mean_Å": 1.74}, "Ti": {"count": 3, "shortest_Å": 2.48, "mean_Å": 2.82}}, "charge_e": 2.77, "volume_Å³": 4.4, "moment_μB": 0.0}, "host_atoms_displaced_over_1_Å_at_the_start": {"B": 1}, "rise_in_the_cell's_pressure_on_insertion_GPa": 1.53, "estimated_change_at_a_relaxed_volume_eV": {"solution_energy": -0.05, "barrier": 0.0}, "at_the_top": {"neighbours": {"B": {"count": 1, "shortest_Å": 2.19, "mean_Å": 2.19}, "N": {"count": 2, "shortest_Å": 1.68, "mean_Å": 1.75}, "Ti": {"count": 2, "shortest_Å": 2.34, "mean_Å": 2.47}}, "charge_e": 1.6, "volume_Å³": 10.6, "moment_μB": 0.0}, "moving_most_across_the_top": "the guest", "at_the_end": {"neighbours": {"B": {"count": 2, "shortest_Å": 2.03, "mean_Å": 2.19}, "N": {"count": 2, "shortest_Å": 1.76, "mean_Å": 1.81}, "Ti": {"count": 4, "shortest_Å": 2.48, "mean_Å": 2.67}}, "charge_e": 1.54, "volume_Å³": 9.1, "moment_μB": 0.0}, "jump_Å": 2.49, "neighbours_left_behind": 4, "other_atoms_that_moved_over_1_Å": [], "band": [[0.0, 0.0], [0.0, 0.13], [0.0, 0.04], [0.1, 0.26], [0.7, 1.36], [1.6, 1.04], [1.4, 0.9], [1.7, 0.85], [2.0, 0.7], [2.5, 0.54]], "other_bands'_tops_eV": ["1.44", "2.15 (unfinished)", "2.81 (unfinished)"], "moved_with_spin": false, "rise_in_the_cell's_pressure_from_start_to_top_GPa": -0.01}}], "run_times": ["a search for paths on the learned potential PET-MAD-S 1.6 (121 atoms): 4,817 s on 16 vCPUs (AMD EPYC).", "r²SCAN relaxations and elastic bands in our DFT code, for a guest in a void, 13 runs (121 atoms): 38 to 139 s each on one H100.", "searches for saddles and their ends with a learned potential, and not DFT, 6 runs (121 atoms): 97 to 165 s each on one shared H100.", "searches for lower electronic states, and single points in r²SCAN, PBEsol and RPBE, in our DFT code, 7 runs (120 to 121 atoms): 36 to 130 s each on one H100.", "a search for paths on the learned potential PET-MAD-S 1.6 (121 atoms): 1,370 s on 4 vCPUs (AMD EPYC).", "r²SCAN relaxation of an element's crystal in our DFT code (2 atoms): 6 s on 8 vCPUs (AMD EPYC).", "PBEsol relaxation of an element's crystal in our DFT code (2 atoms): 5 s on 8 vCPUs (AMD EPYC).", "RPBE relaxation of an element's crystal in our DFT code (2 atoms): 6 s on 8 vCPUs (AMD EPYC).", "searches for lower electronic states, and single points in r²SCAN, PBEsol and RPBE, in our DFT code, 2 runs (120 atoms): 26 to 29 s each on one H200."]}